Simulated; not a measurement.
{"formula": "SrAl2Te4", "space_group": "I422", "property": "infrared spectrum", "method": {"name": "r²SCAN+rVV10, from the harmonic vibrations at Γ and the Born charges, with the response to a field in r²SCAN", "program": "dft", "known_error": "In our tests of r²SCAN on 200 measured infrared and Raman lines of 41 crystals, half of the frequencies were within 1.6% and nine in ten within 7%, soft ones worst, but no intensity was compared with a measurement."}, "notes": ["Only a few kinds of bond are examined in naming a mode's motion, so it may also stretch others.", "The lines are at their harmonic, transverse frequencies. Stability away from Γ wasn't calculated. Intensities are areas, averaged over directions and for a mole of the formula as it's written. A relative one has the largest as 100, and is null where symmetry forbids the line. Brackets give the direction of the field that is absorbed. Only the main shares of the kinetic energy are given.", "The values leave out spin–orbit coupling.", "The remaining notes are on the crystal's structure and ground state.", "The gap in r²SCAN+rVV10 is typically 20 to 30% too narrow, by our tests.", "With spin–orbit coupling a gap in r²SCAN+rVV10 is usually too narrow, so it needn't be nearer the real one than the gap without."], "caution": "The crystal's structure or ground state is in some doubt; see the notes after the results.", "values": {"infrared_active_lines": 8, "strongest_line_cm-1": 289, "its_intensity_km_per_mol": 929, "total_intensity_km_per_mol": 1962, "highest_polar_longitudinal_frequency_cm-1": 333, "lines": [{"frequency_cm-1": 40, "symmetry": "A2 (∥ c)", "relative_intensity": 1, "raman_active": false, "kinetic_energy": "Te 56%, Sr 43%"}, {"frequency_cm-1": 75, "symmetry": "B1", "relative_intensity": null, "raman_active": true, "kinetic_energy": "Te 100%"}, {"frequency_cm-1": 76, "symmetry": "E (⊥ c)", "relative_intensity": 2, "raman_active": true, "kinetic_energy": "Te 69%, Sr 24%"}, {"frequency_cm-1": 81, "symmetry": "E (⊥ c)", "relative_intensity": 5, "raman_active": true, "kinetic_energy": "Te 69%, Sr 22%"}, {"frequency_cm-1": 84, "symmetry": "A2 (∥ c)", "relative_intensity": 6, "raman_active": false, "kinetic_energy": "Te 56%, Sr 43%"}, {"frequency_cm-1": 112, "symmetry": "E (⊥ c)", "relative_intensity": 21, "raman_active": true, "kinetic_energy": "Te 57%, Sr 41%"}, {"frequency_cm-1": 116, "symmetry": "B2", "relative_intensity": null, "raman_active": true, "kinetic_energy": "Te 91%"}, {"frequency_cm-1": 124, "symmetry": "B1", "relative_intensity": null, "raman_active": true, "kinetic_energy": "Te 100%"}, {"frequency_cm-1": 149, "symmetry": "A1", "relative_intensity": null, "raman_active": true, "kinetic_energy": "Te 100%"}, {"frequency_cm-1": 264, "symmetry": "E (⊥ c)", "relative_intensity": 2, "raman_active": true, "kinetic_energy": "Al 87%", "motion": "stretches Al–Te"}, {"frequency_cm-1": 289, "symmetry": "A2 (∥ c)", "relative_intensity": 100, "raman_active": false, "kinetic_energy": "Al 90%", "motion": "stretches Al–Te"}, {"frequency_cm-1": 313, "symmetry": "E (⊥ c)", "relative_intensity": 73, "raman_active": true, "kinetic_energy": "Al 86%", "motion": "stretches Al–Te"}, {"frequency_cm-1": 353, "symmetry": "B2", "relative_intensity": null, "raman_active": true, "kinetic_energy": "Al 91%", "motion": "stretches Al–Te"}]}, "structure": {"cell": {"a": 8.312, "c": 6.688}, "sites": [["Sr", "2a", 0, 0, 0], ["Al", "4c", 0, 0.5, 0], ["Te", "8j", 0.1727, 0.6727, 0.25]], "relaxed_in": "r²SCAN+rVV10", "starting_structure": "a calculated one from the Materials Project"}, "ground_state": {"method": "r²SCAN+rVV10", "program": "dft", "energy_above_hull_meV_per_atom": 13, "magnetic_order": "none"}, "notes_on_the_results": {"notes": ["By symmetry, the optical modes are A1 + 2B1 + 2B2, seen in Raman spectra alone; 3A2, seen in infrared spectra alone; and 5E, seen in both Raman and infrared spectra.", "The Born charges, as means over directions and each element's atoms, are 2.70 for Sr, 2.43 for Al and −1.89 for Te. A line's dipole needn't follow from the mean Born charges, since their principal values run from 1.96 to 3.30 for Al and from −2.44 to −1.30 for Te.", "The remaining notes are on the crystal's structure and ground state.", "The crystal lies 13 meV per atom above another structure of this formula, one built by analogy with a form of BaAl₂Te₄, in space group P4/nbm."]}, "run_times": {"this_property": ["r²SCAN+rVV10 finite-difference Γ-point phonons with their ground state (7 atoms, 4×4×4 k-mesh): 31 s on 16 vCPUs (Intel Xeon).", "r²SCAN DFPT permittivity and Born charges with their ground state (7 atoms, 4×4×4 k-mesh, further k-points of its own for the field's response): 40 s on 4 vCPUs (Intel Xeon).", "Together these used 11 vCPU-minutes."]}}